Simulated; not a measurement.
{"property": "XPS core-level shifts at a defect", "host": "α-quartz SiO₂", "formula": "SiO2", "space_group": "P3_221", "defect": "C on a site of O next to an interstitial F", "symbol": "C_O–F_i(+1)", "charge": 1, "series": ["Core-level shifts of the host's atoms around a guest on a site of O next to an interstitial F in α-quartz SiO₂"], "method": "Every value is calculated by DFT, and not measured, in the plane-wave PAW program VASP 6.6.1. The cell has 144 sites, on a lattice from r²SCAN in our DFT code, with one mean-value k-point, a cutoff of 410 eV and the PAW files C, F, O and Si_GW. The start is the lowest state of this charge in an earlier search of many sites, shapes and spins, in r²SCAN and HSE06. Its relaxation is in the meta-GGA r²SCAN, as a closed shell. That state's bonds, charges and core levels are used to choose at most three atoms, within 5.5 Å of the defect. On that structure, r²SCAN, the screened hybrid HSE06 and the GGA PBEsol give each one's binding energy as the difference of two total energies (ΔSCF), without and with a whole core hole. Its electron leaves the cell, the valence electrons relax, and the atoms and the other core electrons are held. The hole has no spin, and there is no spin–orbit coupling. Such an energy holds a constant of the PAW file, so only its shift is given, from a reference in the same supercell. Our own code aligns each cell with the perfect one by its far atoms' core levels, and takes out the potential of a charged defect's images, as Kumagai and Oba's point charges (Phys. Rev. B 89, 195205) in the crystal's calculated static permittivity. Bader charges are from critic2, with the smooth valence density summed in the whole density's basins, so they can differ from all-electron ones. The warm-ups start from neutral atoms' density, which in a charged cell draws a harmless warning from VASP's mixer (BRMIX).", "definitions": "A positive shift is to a higher binding energy. It's that between two peaks of one sample, with one Fermi level, in the limit of few defects. A defect that moves the Fermi level also moves all the peaks together, which isn't counted. A charged defect's own potential is counted, with no screening by free carriers or by a nearby defect of the other sign. The initial-state part is from the Kohn–Sham core level in the ground state, and the screening part is the rest, which is negative where the electrons screen the hole better than at the reference. The final state is the one that an SCF with a closed shell reached, and there are no satellites, widths or intensities. Few atoms lie beside a dilute defect, so a shift doesn't show that its peak could be seen. A small v is a vacancy.", "lab_check": "This method missed its lab check, whose mark was a mean miss of 25%. On 36 shifts of a host's atom with one or two known bonds changed, r²SCAN's mean miss was 0.63 eV, or 56% of the measured shifts' mean size (59% in HSE06 and 52% in PBEsol). Of the 34 that were measured at 0.3 eV or more, it gave 33 the right sign and 1 almost no shift, but it gave the smaller shift of Si–H in silicon the wrong sign. All are lines of O, C, Si, Ge or As, so no metal's line was checked, and none was measured at a lone defect in a bulk crystal. They are of the same bond at a surface, at an interface or in a film, where its strain, screening and charge differ. Our shift was too large in 13 of the 14 where our defect was charged (mostly O–H), and too small in 15 of the 22 where it was neutral. On 6 shifts between two forms of a guest, mostly in heavily doped or implanted samples, r²SCAN's mean miss was 2.55 eV (89%), with every sign right. Most of that miss is from two shifts in SiO₂ between forms of opposite charge, which it made about 2.5 times too large.", "known_error": "In our tests in r²SCAN, a cell about twice as large moved 35 shifts at 16 charged defects by a mean 0.02 eV (1.5% of their mean size) and at most 0.08, and 12 shifts at 6 neutral ones by a mean 0.04 eV (6%) and at most 0.15, at a deep defect in silicon. A cutoff of 600 eV with harder PAW files for the light elements moved 20 shifts by a mean 0.01 eV (0.7%). Like atoms' core levels in the perfect cells differ by up to 0.04 eV, and mostly by under 0.01, so a shift of under 0.1 eV means little. Searching 61 defects again, with three times the random moves, found a lower state at 7 of their 183 stable charges (4%).", "notes": ["A list of an atom's neighbours stops at twelve or fourteen, and may skip mere contacts, so more atoms can lie within its range of lengths.", "In our tests on a few gas molecules, the frozen core of this PAW file for Si made Si 2p shifts about 10% larger than all-electron ΔSCF's in PySCF with bonds to F or Cl, and about 20% with bonds to O."], "lines": [{"line": "F 1s", "atom": "F1", "which": "the defect's own F", "neighbours_in_r²SCAN": "1 C at 1.29 Å", "Bader_charge_in_r²SCAN_e": -0.62, "against": "the line of F_O(+1) in the same crystal", "no_value": {"r²SCAN": "With the core hole, the far atoms feel about half of the usual charge or less, by a rough test of ours. So unless a filled defect level is only polarised, the valence band may have given the defect much of an electron, leaving a hole spread over the cell, whose energy this cell can't give."}}, {"line": "C 1s", "atom": "C2", "which": "the defect's own C", "neighbours_in_r²SCAN": "1 F at 1.29 Å and 2 Si at 1.90 to 1.91 Å", "Bader_charge_in_r²SCAN_e": -0.19, "against": "the line of C_Si(0) in the same crystal", "no_value": {"r²SCAN": "With the core hole, the far atoms feel about half of the usual charge or less, by a rough test of ours. So unless a filled defect level is only polarised, the valence band may have given the defect much of an electron, leaving a hole spread over the cell, whose energy this cell can't give."}}, {"line": "Si 2p", "atom": "Si4", "which": "the Si whose bonds the defect changes most, or one of several such, which is on or near a site of its own, 1.9 Å from the nearest part of the defect", "neighbours_in_r²SCAN": "3 O at 1.59 to 1.60 Å and 1 C at 1.91 Å", "Bader_charge_in_r²SCAN_e": 3.16, "against": "the line of Si in the perfect crystal", "note": "With the hole the lowest empty level lies only 0.20 eV in PBEsol above the highest filled one, at this k-point. So some charge may have fallen towards that hole, or another final state may lie close by, and this shift is less sure.", "shift_eV": {"r²SCAN": 0.92, "HSE06": 1.07, "PBEsol": 0.83}, "agreement_between_methods": "The three methods agree on the sign. They span 0.24 eV, or 26% of their mean size.", "parts_in_r²SCAN_eV": {"initial_state": 1.2, "screening": -0.28}, "alignment_and_images_included_in_r²SCAN_eV": 0.76, "reference_sites_in_r²SCAN": [{"neighbours": "4 O at 1.61 to 1.62 Å", "Bader_charge_e": 3.23}]}], "structure_in_r²SCAN": {"shape": "One F lies between the sites, with 1 C at 1.29 Å, 7 O at 2.50 to 3.09 Å and 4 Si at 2.62 to 3.00 Å. One C lies on a 2-fold site of O, with 1 F at 1.29 Å and 2 Si at 1.90 to 1.91 Å. Those two atoms are 1.29 Å apart.", "largest_force_eV_per_Å": 0.02, "triplet_above_the_closed_shell_at_this_structure_and_k_point_eV": 1.39, "nearest_and_most_shifted_atoms": {"columns": "atom, x, y and z (Å from the defect's middle), Bader charge (e), and initial-state shift (eV; C 1s, F 1s, O 1s and Si 2p) from its own site in the perfect crystal, or for one of the defect's own atoms from its reference", "rows": ["F1 -0.617 -0.137 -0.137 -0.62 +0.57", "C2 0.617 0.137 0.138 -0.19 -1.30", "Si3 1.808 -1.083 -0.707 +3.15 +1.10", "Si4 0.655 1.603 1.361 +3.16 +1.20", "O5 -2.543 -1.594 0.493 -1.61 +0.71", "O6 -2.541 -0.278 -1.824 -1.60 +0.72", "O7 -0.370 1.036 2.452 -1.59 +1.36", "O8 2.679 -1.540 0.551 -1.58 +1.37", "O9 0.127 2.804 0.456 -1.59 +1.48", "O10 0.831 -2.199 -1.285 -1.61 +1.19", "O11 2.610 -0.290 -1.824 -1.59 +1.39", "O12 -1.825 2.177 -1.232 -1.61 +0.84", "O13 2.143 1.756 1.891 -1.61 +1.27", "Si14 -1.934 1.090 -2.433 +3.23 +0.79", "Si15 -3.468 -0.923 -0.657 +3.23 +0.69", "O16 -0.435 0.811 -2.993 -1.61 +0.85"]}, "references": {"C_Si(0)": "One C lies on a 4-fold site of Si, with 4 O at 1.39 to 1.40 Å.", "F_O(+1)": "One F lies on a 2-fold site of O, with 2 Si at 1.74 to 1.77 Å."}, "primitive_cell_Å": ["4.9192 0.0000 0.0000", "-2.4596 4.2602 0.0000", "0.0000 0.0000 5.4160"], "supercell_matrix": [[-2, 1, 0], [-2, -3, 0], [2, 1, 2]], "nearest_image_Å": 13}, "run_times": ["r²SCAN relaxation in VASP, with core levels and a triplet's single point, 3 runs (144 to 145 atoms): 675 to 1,418 s each on 16 vCPUs (AMD EPYC).", "r²SCAN relaxation of the perfect cell in VASP, with core levels and Bader charges (144 atoms): 271 s on 16 vCPUs (Intel Xeon).", "r²SCAN single point in VASP, and its Bader charges in critic2, 4 runs (144 to 145 atoms): 191 to 240 s each on 16 vCPUs (AMD EPYC).", "r²SCAN single points without a core hole and with each, in VASP, from a semilocal warm-up, 5 runs (144 to 145 atoms): 193 to 1,985 s each on 16 vCPUs (AMD EPYC, Intel Xeon).", "HSE06 single point without a core hole, in VASP, from a semilocal warm-up, 2 runs (144 to 145 atoms): 608 to 968 s each on 16 vCPUs (AMD EPYC).", "HSE06 single point with a core hole, in VASP, from a semilocal warm-up, 2 runs (144 to 145 atoms): 629 to 949 s each on 16 vCPUs (AMD EPYC, Intel Xeon).", "PBEsol single points without a core hole and with each, in VASP, from a semilocal warm-up, 2 runs (144 to 145 atoms): 152 to 1,086 s each on 16 vCPUs (AMD EPYC).", "PBEsol single point without a core hole, in VASP, from a semilocal warm-up (144 atoms): 74 s on 16 vCPUs (Intel Xeon)."]}